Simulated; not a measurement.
{"formula": "Y2FeIr4P3", "space_group": "P-4m2", "property": "Bader charges", "method": {"name": "r²SCAN, with Bader's analysis of the density", "program": "our DFT code", "known_error": "In our tests on over 100 crystals, our DFT code's and VASP's mean charges of an element differed by 0.01 e in the median, and by about 0.3 e at most, in perchlorates, where our DFT code's match a calculation with all the electrons."}, "notes": ["Sites are numbered by element in the order of the structure's list, and are given only where an element's atoms differ by 0.05 e or more.", "A Bader charge is not an oxidation state: in a salt it's usually smaller, and in an alloy it also counts how the atoms share the space.", "Our own script averages the atoms' charges, and gives any maximum of the density on a bond between two like atoms of a non-metal or metalloid to those atoms.", "Electrons between the atoms, as in an electride, count as an atom's unless the density has a maximum there.", "The values leave out spin–orbit coupling.", "The remaining notes are on the crystal's structure and ground state.", "r²SCAN puts the magnetic metals Cr, Fe and Co too low in energy beside many of their compounds, so one that has been made can seem unstable, most of all where that element is among its competing phases.", "r²SCAN can give a metal moments that are too large, or that the real one lacks, and can choose the wrong order."], "caution": "The crystal's structure or ground state is in some doubt; see the notes after the results.", "structure": {"cell": {"a": 4.032, "c": 9.87}, "sites": [["Y", "2g", 0, 0.5, 0.2478], ["Fe", "1a", 0, 0, 0], ["Ir", "1c", 0.5, 0.5, 0.5], ["Ir", "1d", 0, 0, 0.5], ["Ir", "2g", 0, 0.5, 0.8674], ["P", "1b", 0.5, 0.5, 0], ["P", "2g", 0, 0.5, 0.638]], "relaxed_in": "r²SCAN", "starting_structure": "a calculated one from the Alexandria database"}, "values": {"mean_charges_e": {"Y": 1.81, "Fe": 0.52, "Ir": -0.84, "P": -0.26}, "charges_of_unlike_sites_e": {"Ir1": -0.54, "Ir2": -0.53, "Ir3": -1.14, "P1": -0.35, "P2": -0.22}, "mean_basin_volumes_Å3": {"Y": 13.9, "Fe": 10.9, "Ir": 19.6, "P": 14.4}}, "ground_state": {"method": "r²SCAN", "program": "our DFT code", "energy_above_hull_meV_per_atom": 35, "magnetic_order": "antiferromagnetic", "kind_of_order_is_decided_in_this_method": false}, "notes_on_the_results": {"notes": ["The remaining notes are on the crystal's structure and ground state.", "The magnetic order is undecided, since the lowest states are too close to rank with confidence."]}, "run_times": {"this_property": ["Our DFT code, r²SCAN single point with Bader charges (20 atoms, 288 k-points, spin-polarised): 28 s on 16 vCPUs (AMD EPYC)."]}}